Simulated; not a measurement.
{"formula": "C13H9BrN2", "space_group": "P-1", "property": "refractive index and optical absorption", "method": {"name": "r²SCAN+rVV10 by independent particles, moved to HSE06's gap, without excitons, local fields, phonons or spin–orbit coupling", "program": "dft", "known_error": "In our tests on three crystals of molecules or rare-gas atoms the refractive index was 6 to 9% too high, partly because their relaxed cells are denser than the measured ones."}, "notes": ["Local fields, which are strong in a molecule or a molecular ion, would lower the index most along its bonds, and can halve the birefringence.", "The onsets rest on HSE06's gap, which is too narrow in such crystals, and leave out excitons, which lower a real edge and so take back much of that error, or reverse it. In our two tests, that gap lay 0.3 and 0.4 eV above the measured edge of absorption."], "caution": "The crystal's structure or ground state is in some doubt; see the notes after the results.", "values": {"refractive_index_at_long_wavelengths": 2.03, "electronic_permittivity": 4.14, "refractive_index_at_589_nm": 2.44, "refractive_index_at_589_nm_by_polarisation": {"at 3° from a": 1.6, "nearly perpendicular to the ab plane": 2.05, "nearly perpendicular to the ac plane": 3.34}, "birefringence_at_long_wavelengths": 0.915, "birefringence_at_589_nm": 1.732, "abbe_number": null, "onset_of_direct_absorption_at_1_per_μm_eV": 2.31, "onset_above_band_gap_eV": 0.0, "onset_of_direct_absorption_at_10_per_μm_eV": 2.38, "direct_absorption_at_589_nm_per_μm": 0, "efficiency_of_an_ideal_solar_cell_0.5_μm_thick_by_direct_absorption_percent": 16.2}, "structure": {"cell": {"a": 6.634, "b": 7.057, "c": 12.958, "alpha": 83.01, "beta": 79.05, "gamma": 65.37}, "sites": [["C", "2i", 0.0269, 0.0564, 0.2623], ["C", "2i", 0.0039, 0.7592, 0.911], ["C", "2i", 0.0165, 0.9326, 0.6211], ["C", "2i", 0.0423, 0.7608, 0.7996], ["C", "2i", 0.1386, 0.8577, 0.216], ["C", "2i", 0.1555, 0.5647, 0.7531], ["C", "2i", 0.213, 0.6785, 0.2765], ["C", "2i", 0.3278, 0.4681, 0.2419], ["C", "2i", 0.3795, 0.4233, 0.1347], ["C", "2i", 0.3939, 0.2957, 0.3146], ["C", "2i", 0.4463, 0.9453, 0.8239], ["C", "2i", 0.491, 0.2208, 0.1022], ["C", "2i", 0.504, 0.0925, 0.2827], ["H", "2i", 0.1421, -0.0061, 0.4099], ["H", "2i", 0.1019, 0.7731, 0.5957], ["H", "2i", 0.1188, 1.0188, 0.5863], ["H", "2i", 0.1577, 0.8553, 0.1311], ["H", "2i", 0.1854, 0.6905, 0.361], ["H", "2i", 0.3262, 0.5513, 0.0768], ["H", "2i", 0.3561, 0.1043, 0.8482], ["H", "2i", 0.447, 0.0376, 0.6603], ["H", "2i", 0.4726, 0.8087, 0.9809], ["N", "2i", 0.0292, 0.2417, -0.002], ["N", "2i", 0.2483, 0.4083, 0.7114], ["Br", "2i", 0.3371, 0.3325, 0.4625]], "relaxed_in": "r²SCAN+rVV10", "starting_structure": "a measured one from the Crystallography Open Database"}, "ground_state": {"method": "r²SCAN+rVV10", "program": "dft", "energy_above_hull_meV_per_atom": 334, "magnetic_order": "none"}, "notes_on_the_results": {"notes": ["Every transition is moved up by 0.59 eV, which makes the least direct gap 2.31 eV, as in HSE06. That is also its band gap.", "The transition across r²SCAN+rVV10's least direct gap, at Γ, is allowed: its Kane energy 2|p|²/m is 2.31 eV, as a mean over polarisations.", "Some polarisation reaches 1 per μm at 2.31 eV, and at 3.00 eV all of them do, a spread of 0.69 eV. The first polarisation lies nearly perpendicular to the ac plane and the last at 27° from c, 88° apart.", "Up to 9 eV, the mean ε₂, smoothed by 0.1 eV, has peaks of 5.7 at 2.8 eV, 2.9 at 5.7 eV and 2.7 at 8.0 eV.", "The mean index rises by 0.4107 from 656 to 486 nm, for an Abbe number of 3.5, which doesn't count, since the crystal absorbs at or near those wavelengths.", "Sunlight (AM1.5G) offers 8.8 mA/cm² above the band gap of 2.31 eV, of which a film 500 nm thick on a mirror, with no reflection at its front, absorbs 8.8. With only the radiative loss of a perfect absorber with that gap, a film's efficiency would be 16.2%.", "The remaining notes are on the crystal's structure and ground state.", "Its volume ends 8% smaller than in the measured structure from which it began. The calculation leaves out thermal and zero-point expansion.", "In our tests on crystals of molecules, so narrow a gap in r²SCAN+rVV10 was typically 25 to 40% narrower than HSE06's, which may itself be too narrow."]}, "run_times": {"this_property": ["HSE06 single point with band energies (50 atoms, 24 k-points, bands at 4 k-points): 42 s on 32 vCPUs (AMD EPYC).", "r²SCAN+rVV10 single point with independent-particle optics (50 atoms, 32 k-points, 205 bands, k·p interpolation between the k-points): 41 s on 16 vCPUs (AMD EPYC).", "r²SCAN+rVV10 single point with independent-particle optics (50 atoms, 32 k-points, 1 k-point for the optics, 66 empty bands): 30 s on 16 vCPUs (AMD EPYC).", "Together these used 41 vCPU-minutes."]}}